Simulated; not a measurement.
{"formula": "ZnInAlTe2Se2", "space_group": "P1", "property": "lattice thermal conductivity", "of": {"temperature_K": 300}, "method": {"name": "the phonons' Boltzmann equation with three-phonon, four-phonon and isotope scattering, and wave-like tunnelling between branches, on forces from r²SCAN+rVV10", "program": "The DFT code, phono3py 4.13 and FourPhonon 1.3, with our own scripts for the force constants", "known_error": "In our test of r²SCAN near 300 K on 44 crystals that are bonded in three dimensions, it lay typically 13% above single crystals' measured values and 50% above polycrystals', and one in ten was off by a factor of 2."}, "notes": ["In and Al are ordered here on sites with like surroundings, over which a real sample may mix them at random. The conductivity is the ordered model's. Scattering by disorder is left out, so the disordered alloy's may be several times lower, above all where it mixes unlike masses.", "The conductivity is a mean over directions, for the perfect lattice as it is at 0 K, whether or not that survives to this temperature.", "The force constants were fitted to the forces in 296 randomly displaced supercells, with Born charges found by perturbation theory with r²SCAN.", "The strongest bonds set the cubic forces' share, which says little of a loosely held atom.", "The carriers' medians are weighted by the heat that each mode carries, and that of the free path needn't be the product of the other two. These medians follow whichever modes still carry the heat, so more scattering can raise them.", "Branches are counted from the lowest at each wavevector.", "The phonons' mesh has 1,521 wavevectors, and a listed mode's share of the heat is that of all its equivalent wavevectors together. The modes nearest Γ also stand for the longer waves that the mesh misses, so their shares, and those of the lowest frequencies, depend on the mesh.", "Tunnelling between branches is in the conductivity, and is left out of the shares of the heat and of the medians.", "The grains' walls are taken to scatter every phonon. The values by axis within one grain include tunnelling.", "An element's sites are numbered in the order in which the structure lists them.", "Wavevectors q are in the reciprocal axes of the conventional cell.", "The values leave out spin–orbit coupling.", "The remaining notes are on the crystal's structure and ground state.", "The gap in r²SCAN+rVV10 is typically 20 to 30% too narrow, by our tests.", "With spin–orbit coupling a gap in r²SCAN+rVV10 is usually too narrow, so it needn't be nearer the real one than the gap without."], "values": {"conductivity_W_per_m_K": 5.2, "conductivity_by_axis_W_per_m_K": {"a": 5.0, "b": 5.6, "c": 5.6}, "principal_conductivities_W_per_m_K": [4.8, 5.0, 6.0], "isotopically_pure_conductivity_W_per_m_K": 5.3, "conductivity_in_100_nm_grains_W_per_m_K": 2.7, "conductivity_by_axis_within_one_100_nm_grain_W_per_m_K": {"a": 2.7, "b": 3.0, "c": 2.8}, "frequency_below_which_heat_is_carried_in_100_nm_grains_cm-1": {"50%": 41, "90%": 77}, "percent_of_heat_by_the_lowest_three_branches_in_100_nm_grains": 75, "lattice_thermal_diffusivity_mm2_per_s": 3.8, "isochoric_heat_capacity_MJ_per_m3_K": 1.37, "heat_carriers": {"median_free_path_nm": 90, "median_speed_km_per_s": 1.9, "median_lifetime_ps": 43, "percent_of_heat_capacity_that_carries_half_the_heat": 1.1}, "frequency_below_which_heat_is_carried_cm-1": {"50%": 33, "90%": 66}, "percent_of_heat_by_frequency_cm-1": {"0 to 10": 5, "10 to 20": 18, "20 to 30": 20, "30 to 40": 22, "40 to 50": 15, "50 to 60": 6, "60 to 70": 5, "70 to 80": 4, "over 80": 4}, "percent_of_heat_by_branch": {"1": 36, "2": 27, "3": 22, "4": 3, "5": 3, "6": 3, "7 to 21": 5}, "modes_that_carry_the_most_heat": [{"branch": 1, "at": "q = (0, 1/13, 0)", "equivalent_wavevectors": 2, "frequency_cm-1": 9, "speed_km_per_s": 2.4, "lifetime_ps": 350, "percent_of_heat": 1.8}, {"branch": 3, "at": "q = (0, 1/13, 0)", "equivalent_wavevectors": 2, "frequency_cm-1": 16, "speed_km_per_s": 3.3, "lifetime_ps": 170, "percent_of_heat": 1.7}, {"branch": 1, "at": "q = (1/13, 0, 0)", "equivalent_wavevectors": 2, "frequency_cm-1": 9, "speed_km_per_s": 2.2, "lifetime_ps": 340, "percent_of_heat": 1.5}, {"branch": 3, "at": "q = (1/13, 0, 0)", "equivalent_wavevectors": 2, "frequency_cm-1": 17, "speed_km_per_s": 3.5, "lifetime_ps": 130, "percent_of_heat": 1.4}, {"branch": 3, "at": "q = (0, 0, 1/9)", "equivalent_wavevectors": 2, "frequency_cm-1": 21, "speed_km_per_s": 3.5, "lifetime_ps": 110, "percent_of_heat": 1.3}, {"branch": 1, "at": "q = (1/13, 0, −1/9)", "equivalent_wavevectors": 2, "frequency_cm-1": 10, "speed_km_per_s": 1.7, "lifetime_ps": 390, "percent_of_heat": 1.1}, {"branch": 3, "at": "q = (1/13, 0, −1/9)", "equivalent_wavevectors": 2, "frequency_cm-1": 22, "speed_km_per_s": 3.5, "lifetime_ps": 85, "percent_of_heat": 1.1}, {"branch": 1, "at": "q = (0, 1/13, −1/9)", "equivalent_wavevectors": 2, "frequency_cm-1": 10, "speed_km_per_s": 1.7, "lifetime_ps": 350, "percent_of_heat": 1.0}], "heat_capacity_weighted_anharmonic_linewidth_percent_of_frequency": 0.95, "cubic_forces_at_classical_thermal_displacements_percent_of_harmonic": 19, "four_phonon_percent_of_heat_carrying_phonons_scattering": 8, "tunnelling_percent_of_conductivity": 1}, "structure": {"cell": {"a": 5.735, "b": 5.843, "c": 7.154, "alpha": 112.98, "beta": 113.24, "gamma": 90.08}, "sites": [["Zn", "1a", 0, 0, 0], ["In", "1a", 0.2698, 0.7639, 0.4976], ["Al", "1a", 0.4985, 0.5338, 0.9952], ["Te", "1a", 0.0924, 0.167, 0.7368], ["Te", "1a", 0.8464, 0.37, 0.2586], ["Se", "1a", 0.3969, 0.8993, 0.2369], ["Se", "1a", 0.6493, 0.6235, 0.7569]], "relaxed_in": "r²SCAN+rVV10", "starting_structure": "a calculated one from the Open Quantum Materials Database"}, "ground_state": {"method": "r²SCAN+rVV10", "program": "dft", "energy_above_hull_meV_per_atom": 53, "magnetic_order": "none"}, "notes_on_the_results": {"notes": ["The direction of the lowest principal value lies 36° from the normal to a and b.", "The conductivity would be 9% higher without four-phonon scattering, and unchanged in the relaxation-time approximation.", "Our own correction for the longest sound waves, which phono3py's mesh samples poorly, gives 11% of the conductivity.", "By the fitted force constants, the lowest optical mode at Γ is 63 cm⁻¹, with 42% of its kinetic energy on Te (23% on Te2 and 19% on Te1), 21% on In, 20% on Zn and 15% on Se; and the lowest mode of the waves that double the cell, at q = (1/2, 1/2, 1/2), is 36 cm⁻¹, with 39% of its kinetic energy on Te (29% on Te1 and 10% on Te2), 32% on In and 17% on Se (14% on Se2). Under 40 cm⁻¹ the fit can be off by tens of cm⁻¹, and can hide a weak instability. A mode can be low because its atoms are heavy, so these shares needn't show which atom is held most loosely.", "A separate calculation of its harmonic spectrum, by frozen waves, found no imaginary mode at its own wavevectors."]}, "run_times": {"this_property": ["Drawing of randomly displaced supercells: 2 s on 4 vCPUs (AMD EPYC).", "r²SCAN+rVV10 single point, 208 runs: from 5 s (35 atoms, 6 k-points) to 37 s (35 atoms, 16 k-points) on 16 vCPUs, summing to 54 min.", "r²SCAN+rVV10 single point, 92 runs: from 20 s (21 atoms, 9 k-points) to 40 s (21 atoms, 12 k-points) on 4 vCPUs (Intel Xeon), summing to 42 min.", "r²SCAN DFPT permittivity and Born charges with their ground state (7 atoms, 96 k-points, 294-point k-mesh for the density and further k-points of its own for the field's response): 2.1 min on 16 vCPUs (Intel Xeon).", "phono3py and FourPhonon, phonon Boltzmann transport with three-phonon scattering and randomly sampled four-phonon processes, after a fit of force constants to given forces (7 atoms, 1,521 three-phonon q-points): 10 min on 16 vCPUs (AMD EPYC).", "Together these used 21 vCPU-hours."]}}